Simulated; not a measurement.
{"formula": "C6H18CaN2O7", "space_group": "C2/c", "property": "relaxed structure and formation energy", "method": {"name": "r²SCAN+rVV10", "program": "dft", "known_error": "On molecular and organic crystals with hydrogen in our tests, none with a Hubbard U, it put 14 formation energies 0.1 eV per atom below their measured enthalpies, and made volumes 5% too small, on average. Its competing phases and elements may have used any of our builds. Put on one zero, their energies agreed within 0.13 meV per atom in nine of ten, but about one magnetic run in fifty ended in another state."}, "notes": ["The hull is built from a list of measured and predicted phases of these elements, in the same method. Most of those were relaxed by a learned potential and then loosely by DFT, which in a few left the potential's cell as it was.", "The formation energy leaves out zero-point energy, which matters with so much hydrogen, and in our tests those of compounds rich in N–H bonds lay 0.06 to 0.19 eV per atom below their measured enthalpies.", "The cohesive energy is relative to free atoms, and not to free molecules.", "An organic compound can lie far above the hull and still keep, since its bonds change only over high barriers.", "The groups are judged by their atoms' distances, and leave out bonds to metals.", "A label such as C1 counts that element's sites, in the structure's order.", "The formation energy is relative to fcc Ca, graphite, O₂ molecules, N₂ molecules and H₂ molecules.", "Our list of phases has no other structure of this formula, so none was compared.", "In a crystal of molecules, the gap in r²SCAN+rVV10 was typically 35 to 45% narrower than by G₀W₀ in our tests."], "structure": {"cell": {"a": 13.879, "b": 6.384, "c": 13.573, "beta": 109.44}, "sites": [["Ca", "4e", 0, 0.2358, 0.25], ["C", "8f", 0.102, 0.0399, 0.605], ["C", "8f", 0.1367, 0.1765, 0.0825], ["C", "8f", 0.2472, 0.21, 0.1524], ["O", "4e", 0, 0.6015, 0.25], ["O", "8f", 0.0429, 0.0523, 0.6574], ["O", "8f", 0.1364, 0.1987, 0.5712], ["O", "8f", 0.1593, 0.2072, 0.3833], ["N", "8f", 0.0708, 0.3376, 0.1037], ["H", "8f", 0.0029, 0.3389, 0.0438], ["H", "8f", 0.0221, 0.3002, 0.7062], ["H", "8f", 0.1025, 0.4819, 0.1044], ["H", "8f", 0.1333, 0.1766, 0.0004], ["H", "8f", 0.1546, 0.1896, 0.4537], ["H", "8f", 0.2296, 0.2492, 0.3936], ["H", "8f", 0.202, 0.4045, 0.864], ["H", "8f", 0.2265, 0.1343, 0.8602], ["H", "8f", 0.2541, 0.1961, 0.2347]], "relaxed_in": "r²SCAN+rVV10", "before_relaxation": {"source": "a measured one from the Crystallography Open Database", "space_group": "C2/c", "cell": {"a": 14.143, "b": 6.433, "c": 13.814, "beta": 109.15}, "sites": [["Ca", "4e", 0, 0.2291, 0.25], ["C", "8f", 0.1045, 0.0426, 0.6094], ["C", "8f", 0.1355, 0.1735, 0.0841], ["C", "8f", 0.2428, 0.2139, 0.1492], ["O", "4e", 0, 0.5948, 0.25], ["O", "8f", 0.0479, 0.0556, 0.6621], ["O", "8f", 0.1383, 0.1975, 0.5749], ["O", "8f", 0.1553, 0.2136, 0.3838], ["N", "8f", 0.0696, 0.3319, 0.1055], ["H", "8f", 0.011, 0.34, 0.054], ["H", "8f", 0.0166, 0.331, 0.713], ["H", "8f", 0.0973, 0.459, 0.1045], ["H", "8f", 0.1296, 0.1793, 0.01], ["H", "8f", 0.1528, 0.199, 0.437], ["H", "8f", 0.208, 0.244, 0.387], ["H", "8f", 0.2138, 0.3919, 0.8652], ["H", "8f", 0.2368, 0.1482, 0.8668], ["H", "8f", 0.2486, 0.208, 0.2218]]}}, "values": {"formation_energy_eV_per_atom": -0.808, "energy_above_hull_meV_per_atom": 62, "cohesive_energy_eV_per_atom": 4.34, "band_gap_eV": 5.22, "gap_is_direct": true, "least_direct_gap_eV": 5.22, "density_g_per_cm3": 1.58, "volume_Å3_per_atom": 8.34, "magnetic_order": "none", "covalent_groups_of_non_metals_per_formula_unit": {"C3H6NO2": 2, "H2O": 3}, "dimensions_of_bonding": 0, "is_polar": false, "nearest_neighbours_Å": {"O–H": 0.98, "N–H": 1.02, "C–H": 1.09, "C–O": 1.25, "Ca–O": 2.33}, "neighbours": {"Ca": "5 O (1 at 2.33, 2 at 2.35 and 2 at 2.41 Å) and 2 N at 2.57 Å [CaO₅N₂ pentagonal bipyramid]", "C1": "2 O at 1.25 and 1.27 Å (123° apart) and 1 C at 1.53 Å", "C2": "1 H at 1.10 Å, 1 N at 1.47 Å and 2 C at 1.53 Å", "C3": "3 H at 1.09 Å and 1 C at 1.53 Å", "O1 and O4": "2 H at 0.98 to 0.99 Å (100 to 106° apart) and 1 Ca at 2.33 to 2.35 Å", "O2": "1 C at 1.25 Å and 1 Ca at 2.41 Å", "O3": "1 C at 1.27 Å", "N": "2 H at 1.02 Å (106° apart), 1 C at 1.47 Å and 1 Ca at 2.57 Å", "H1 and H3": "1 N at 1.02 Å, facing 1 O at 2.17 to 2.23 Å (N–H···O 156 to 166°)", "H2 and H6": "1 O at 0.98 Å, facing 1 O at 1.78 to 1.79 Å (O–H···O 157 to 172°)", "H4, H7, H8 and H9": "1 C at 1.09 to 1.10 Å", "H5": "1 O at 0.99 Å, facing 1 O at 1.70 Å (O–H···O 170°)"}, "lowest_mixture_of_other_formulas": [{"formula": "NH3·H2O", "space_group": "Pbca", "share_of_atoms": 0.412, "formation_energy_eV_per_atom": -0.675}, {"formula": "CaCO3·6H2O", "space_group": "C2/c", "share_of_atoms": 0.226, "formation_energy_eV_per_atom": -1.38, "structure_is_from": "the Materials Project"}, {"formula": "CH4", "space_group": "I-43m", "share_of_atoms": 0.147, "formation_energy_eV_per_atom": -0.258, "structure_is_from": "the Materials Project"}, {"formula": "C", "share_of_atoms": 0.118}, {"formula": "CaCO3", "space_group": "Pnma", "share_of_atoms": 0.098, "formation_energy_eV_per_atom": -2.484, "structure_is_from": "the Materials Project"}], "energy_above_that_mixture_meV_per_atom": 62}, "measured": ["Measured at 213 K: a = 14.143 Å, b = 6.433 Å, c = 13.814 Å and β = 109.15° (Inorganic Chemistry, 2007; COD 4307301). The relaxed volume is 4.5% smaller. In the measured cell, the relaxed fractional coordinates put every atom but H within 0.09 Å of its measured place, and every H within 0.30 Å. A measured place of H is often rough, above all where it was found with X-rays, which hardly see H and put it too near the atom that it is bonded to.", "Measured: volume 8.73 Å³/atom (213 K, diffraction)."], "notes_on_the_results": {"notes": ["DFT reaches this structure both by itself and after a learned potential has taken the relaxation's first steps. No distortion of lower symmetry was looked for, except any that an order of spins or orbitals brings, so the crystal may be unstable against one.", "The strongest bonds, judged by their lengths, form separate CaC₆O₇N₂H₁₈ groups, and the shortest contact between those is O–H at 1.70 Å. Between atoms other than H it is O–O at 2.67 Å.", "No moments survive from a start with parallel spins.", "The band gap is direct, at the zone-boundary point k = (0.5, 0.5, 0). The valence bands are as high at a point near k = (0.06, 0.53, 0), to within 0.01 eV. Here k is in the reciprocal axes of the conventional cell."]}, "run_times": {"relaxation_and_ground_state": ["The learned potential PET-MAD, first guess at the structure, which DFT may not use (68 atoms): 32 s on 4 vCPUs (AMD EPYC).", "r²SCAN+rVV10 single point, 2 runs (68 atoms, 25 k-points, spin-polarised): 10 to 11 s each on 16 vCPUs (AMD EPYC).", "r²SCAN+rVV10 relaxation, 3 runs (68 atoms): from 18 s (25 k-points, 12 steps) to 28 s (15 k-points, 9 steps) on 16 vCPUs, summing to 66 s.", "r²SCAN+rVV10 single point with band energies, 3 runs (68 atoms, 25 k-points): from 13 s (bands at 51 k-points) to 39 s (bands at 45 k-points) on 16 vCPUs, summing to 69 s.", "Together these used 44 vCPU-minutes."]}}